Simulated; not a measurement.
{"formula": "Sc4Pd2CuAg", "space_group": "R-3m", "property": "Bader charges", "method": {"name": "r²SCAN, with Bader's analysis of the density", "program": "our DFT code", "known_error": "In our tests on over 100 crystals, our DFT code's and VASP's mean charges of an element differed by 0.01 e in the median, and by about 0.3 e at most, in perchlorates, where our DFT code's match a calculation with all the electrons."}, "notes": ["A Bader charge is not an oxidation state: in a salt it's usually smaller, and in an alloy it also counts how the atoms share the space.", "Our own script averages the atoms' charges, and gives any maximum of the density on a bond between two like atoms of a non-metal or metalloid to those atoms.", "Electrons between the atoms, as in an electride, count as an atom's unless the density has a maximum there."], "structure": {"cell": {"a": 4.68, "c": 22.936}, "sites": [["Sc", "6c", 0, 0, 0.1215], ["Sc", "6c", 0, 0, 0.3718], ["Pd", "6c", 0, 0, 0.2491], ["Cu", "3a", 0, 0, 0], ["Ag", "3b", 0, 0, 0.5]], "relaxed_in": "r²SCAN", "starting_structure": "a calculated one from the Alexandria database"}, "values": {"mean_charges_e": {"Sc": 1.56, "Pd": -1.84, "Cu": -1.29, "Ag": -1.28}, "mean_basin_volumes_Å3": {"Sc": 11.3, "Pd": 26.8, "Cu": 21.5, "Ag": 24.5}}, "ground_state": {"method": "r²SCAN", "program": "our DFT code", "energy_above_hull_meV_per_atom": 9, "magnetic_order": "none"}, "run_times": {"this_property": ["Our DFT code, r²SCAN single point with Bader charges (8 atoms, 784 k-points): 21 s on 4 vCPUs (AMD EPYC)."]}}